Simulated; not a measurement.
{"formula": "RbKPtC2", "space_group": "P3m1", "property": "spin–orbit splittings at the band edges", "method": {"name": "r²SCAN with spin–orbit coupling", "program": "dft", "known_error": "In our tests on 11 semiconductors with no atom heavier than tellurium, r²SCAN's split-off energies were typically 5% under the measured ones (in Carrier and Wei, arXiv:cond-mat/0403409), while its gaps are usually too narrow, and its spin splittings have had only one test against measurement (Sakano et al., arXiv:1205.3005)."}, "notes": ["The bands, and so the gap, were made self-consistent with spin–orbit coupling, with no atom moved.", "The ground state's gap with the coupling is from another run, whose band edges were sought in another way.", "Coordinates of k are in the reciprocal axes of the conventional cell.", "The remaining notes are on the crystal's structure and ground state.", "In an intermetallic compound, boride, carbide or silicide of a transition metal, the gap in r²SCAN can be too wide as well as too narrow.", "With spin–orbit coupling a gap in r²SCAN is usually too narrow, so it needn't be nearer the real one than the gap without."], "values": {"r²SCAN_gap_without_the_coupling_eV": 1.17, "r²SCAN_gap_with_the_coupling_eV": 0.87, "valence_top_at": "A", "conduction_bottom_at": "near k = (0.49, 0.01, 0.5)", "valence_spin_splitting_meV": 0, "valence_spin_splitting_coefficient_α_eV_Å": "under 0.05", "conduction_spin_splitting_meV": 1, "conduction_spin_splitting_coefficient_α_eV_Å": "under 0.05"}, "structure": {"cell": {"a": 5.277, "c": 5.204}, "sites": [["Rb", "1a", 0, 0, 0], ["K", "1b", "1/3", "2/3", 0.4418], ["Pt", "1c", "2/3", "1/3", 0.7029], ["C", "1c", "2/3", "1/3", 0.0816], ["C", "1c", "2/3", "1/3", 0.325]], "relaxed_in": "r²SCAN", "starting_structure": "a calculated one from the Open Quantum Materials Database"}, "ground_state": {"method": "r²SCAN", "program": "dft", "energy_above_hull_meV_per_atom": 6, "magnetic_order": "none"}, "notes_on_the_results": {"notes": ["Without the coupling, neither edge is a threefold level that lies clear of the other bands, so no split-off energy is given.", "Spins at the valence edge: the band's two branches lie within 1 meV of each other. Near A they have no splitting that is linear in k, or one with a coefficient under 0.05 eV Å. The fit gives about 0.040, which is too small to be resolved here.", "Spins at the conduction edge: the band's two branches lie within 1 meV of each other. Near L they have no splitting that is linear in k, or one with a coefficient under 0.05 eV Å. The fit gives about 0.046, which is too small to be resolved here."]}, "run_times": {"this_property": ["r²SCAN+SOC single point with band energies (5 atoms, 5×5×5 k-mesh, with a search for the band edges over many further k-points): 10 s on 16 vCPUs (AMD EPYC)."]}}